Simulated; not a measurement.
{"formula": "HgAs2", "space_group": "P-3m1", "property": "surface energy and band edges", "of": {"face": "(0 0 0 1)", "terminations": ["Hg, with As at 3.00 Å beneath it as cut", "As, with As at 1.38 Å beneath it as cut"]}, "method": {"name": "r²SCAN+rVV10 on a slab, with HSE06 for the band edges that are marked so", "program": "dft", "known_error": "In our tests on ten faces, ionisation energies were on average 0.4 eV off in HSE06 and 0.8 in r²SCAN, and up to 1.1 and 1.7 too low (MgO), and seven faces' affinities 0.3 and 0.4 eV off on average, and up to 0.9 and 1.2; the surface energy is untested."}, "notes": ["Layers, chains or molecules can stay where the learned potential left them, with forces under the limit, so the outer atoms' moves are unsure.", "The cut breaks no bond between nearest neighbours.", "The slab's two sides differ, so its energy and stress are their means, and any pair of numbers is in the order of the terminations.", "The slab is bare and stoichiometric. A learned potential (PET-OMat) chose its cut and starting positions, from which r²SCAN+rVV10 relaxed it, with its middle held. A reconstruction may have been missed.", "The remaining notes are on the crystal's structure and ground state.", "With spin–orbit coupling a gap in r²SCAN+rVV10 is usually too narrow, so it needn't be nearer the real one than the gap without."], "caution": "The crystal's structure or ground state is in some doubt; see the notes after the results.", "values": {"mean_surface_energy_J_per_m2": 0.19, "cleavage_energy_meV_per_A2": 24.2, "ionisation_energy_eV": [4.71, 4.67], "electron_affinity_eV": [4.48, 4.44], "ionisation_energy_hse06_eV": [4.7, 4.75], "electron_affinity_hse06_eV": [4.32, 4.37], "mean_tensile_surface_stress_averaged_over_directions_N_per_m": 0.1, "outer_atoms_move_out_from_slab_middle_A": [{"Hg": -0.15}, {"As": 0.01}]}, "structure": {"cell": {"a": 3.551, "c": 7.384}, "sites": [["Hg", "1a", 0, 0, 0], ["As", "2d", "1/3", "2/3", 0.4067]], "relaxed_in": "r²SCAN+rVV10", "starting_structure": "a calculated one from the Alexandria database", "slab": {"atoms": 9, "thickness_A": 22.2, "surface_cell": {"a": 3.55, "b": 3.55, "gamma": 120.0}}}, "ground_state": {"method": "r²SCAN+rVV10", "program": "dft", "energy_above_hull_meV_per_atom": 38, "magnetic_order": "none"}, "notes_on_the_results": {"notes": ["The values leave out spin–orbit coupling, which takes the crystal's gap from 0.23 to 0.12 eV, and can move both band edges.", "Another cut of this face gives 0.36 J/m².", "The remaining notes are on the crystal's structure and ground state.", "In r²SCAN+rVV10, a gap as narrow as this crystal's is often half the real one, or less."]}, "run_times": {"this_property": ["The learned potential PET-OMat, first guess at the structure, which DFT may not use (3 atoms): 13 s on 4 vCPUs (AMD EPYC).", "The learned potential PET-OMat, screening and relaxations of candidate slabs, 2 runs (at most 128 atoms): 2.8 min (1 face) and 6.5 min (13 faces) on 16 vCPUs (Intel Xeon).", "r²SCAN+rVV10 single point, 9 runs: from 6 s (3 atoms, 320 k-points) to 32 s (6 atoms, 176 k-points) on 4 vCPUs, summing to 2.3 min.", "r²SCAN+rVV10 single point, 3 runs (cell with vacuum): from 14 s (18 atoms, 40 k-points) to 2.4 min (84 atoms, 8 k-points) on 16 vCPUs (AMD EPYC), summing to 4.0 min.", "r²SCAN+rVV10 relaxation in a fixed cell, 2 runs (49 k-points, cell with vacuum): 13 s (6 atoms, 4 steps) and 17 s (9 atoms, 2 steps) on 4 vCPUs (AMD EPYC).", "r²SCAN+rVV10 relaxation in a fixed cell, 4 runs (cell with vacuum): from 14 s (18 atoms, 28 k-points, 2 steps) to 14 min (60 atoms, 8 k-points, 28 steps) on 16 vCPUs (AMD EPYC), summing to 26 min.", "r²SCAN+rVV10 single point with band energies, 2 runs: 5 s (3 atoms, 243 k-points, bands at 1 k-point) and 32 s (9 atoms, 64 k-points, bands at 19 k-points, cell with vacuum) on 4 vCPUs (AMD EPYC).", "r²SCAN+rVV10 single point with band energies, 2 runs (cell with vacuum): 31 s (18 atoms, 40 k-points, bands at 28 k-points) and 6.2 min (84 atoms, 8 k-points, bands at 14 k-points) on 16 vCPUs (AMD EPYC).", "HSE06 single point with band energies (3 atoms, 243 k-points, bands at 4 k-points): 13 s on 16 vCPUs (AMD EPYC).", "HSE06 single point, 2 runs (cell with vacuum): 27 s (6 atoms, 25 k-points) and 92 s (12 atoms, 15 k-points) on 16 vCPUs (AMD EPYC).", "Together these used 13 vCPU-hours.", "These runs were for 3 cuts of its faces together."]}}